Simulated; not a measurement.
{"material": "AlN with Mg on 8.33% of the cation sites and Ti on 8.33% of the cation sites, stress-free", "series": ["AlN with n Mg on cation sites and n Ti on cation sites, in a cell of 48 formula units, stress-free: the number n changes", "Wurtzites with 4 Mg on cation sites and 4 Ti on cation sites, in a cell of 48 formula units, stress-free: the host changes", "AlN with 4 X on cation sites and 4 Ti on cation sites, in a cell of 48 formula units, stress-free: the element X changes", "AlN with 4 Mg on cation sites and 4 X on cation sites, in a cell of 48 formula units, stress-free: the element X changes"], "method": "Plane-wave PAW DFT in our DFT code, with static nuclei, in a neutral periodic cell of 48 formula units, Al40Mg4Ti4N48. Structures were searched with the learned potential PET-MAD, which also proposed the steps, and relaxed on r²SCAN+rVV10's forces at the k-point (¼, ¼, ¼). Values in r²SCAN, PBEsol and LDA are each relaxed again in that functional, on its own lattice, and HSE06's are single points on the r²SCAN+rVV10 structures. Energies, gaps and charges are taken on four k-points that include Γ, after a search for lower electronic states, which also tries spin in the main method, and in the others if the gap is narrow. A gap is between the last filled and the first empty level there, a defect's included. The smooth cutoff is centred at 570 eV, or 510 eV in HSE06. The cell's size and c/a are free, and it keeps its hexagonal shape. The cations are in one fixed quasi-random arrangement. Coordinations are Hoppe's effective ones, with their weighted bond lengths. The dopants' and vacancies' sites aren't searched again in the reversed state, so it can differ in energy. Uniform reversal is a climbing elastic band on which the columns of atoms along c are held in step. The atoms are otherwise free. A barrier is its top over the starting state. That top wasn't tested for a second unstable direction, so a lower way may lie beside it. The polarisation is half the charge that a reversal moves along c, by Berry phases. Those phases, and the images' and the reversed state's energies, are at (¼, ¼, ¼). The steepest slope is the field along c at which the band's own path would run downhill throughout. Nothing is relaxed in a field, so it only estimates the intrinsic coercive field. Real films switch by nuclei and moving walls, at lower fields. The free path holds no atoms, and its barrier depends on the cell's size. It was searched with PET-MAD, on which its way between the saddles rests. The other methods have only the saddle that is highest in the main one.", "known_errors": ["The checks against measurements give mean differences, for r²SCAN+rVV10 unless another method is named. Our marks were set beforehand. A value's is in brackets, and changes between compositions or stresses have to be within 50% of their size, with 80% going the right way.", "The polarisation, against the remanent one of AlScN, AlBN, AlYN, AlGdN, GaScN and ZnMgO films: 7% off on 15 values (mark 10%); the changes are 37% off; 6 of 6 go the right way. This met our marks.", "The steepest slope of a uniform reversal's energy against its polarisation, in stress-free cells, against alloy films' coercive fields: 4.0 times as large on 9 values (mark 50%). This missed our marks. In clamped AlScN it's 6 times. Films switch by nuclei and moving walls.", "That slope's relative changes, against those of coercive fields: the changes are 39% off; 12 of 14 go the right way. This met our marks.", "Barriers have no measured values. Other dopants weren't checked, nor the effects of vacancies.", "VASP's r²SCAN+rVV10 differs by 1% on 6 barriers (of 228 meV per formula unit on average).", "In undoped crystals, on 24 barriers (of 409 meV per formula unit on average), the differences from the RPA are 3% for r²SCAN+rVV10, 4% for r²SCAN, 8% for PBEsol, 4% for LDA and 2% for HSE06.", "The free path is searched twice, the second time harder, and the lower sound one is kept. ", "Our DFT code warns that the Berry phases' mesh is coarse, but 2×2×4 k-points changed 7 polarisations by 0.2% at most.", "Another quasi-random arrangement of the dopants changed 12 uniform barriers by 4% on average, and 19 meV per formula unit at most."], "starting_state": {"r²SCAN+rVV10": {"a_A": 3.147, "c_A": 4.979, "c_over_a": 1.582, "mean_u": 0.3849, "least_and_most_buckling_of_a_column_A": [0.44, 0.63], "volume_per_cation_site_A3": 21.35, "by_element": {"Al": {"coordination": 4.0, "bond_A": 1.891, "bader_charge_e": 2.5}, "Mg": {"coordination": 4.0, "bond_A": 2.043, "bader_charge_e": 1.69}, "Ti": {"coordination": 3.9, "bond_A": 1.923, "bader_charge_e": 2.05}, "N": {"coordination": 3.9, "bond_A": 1.902, "bader_charge_e": -2.39}}}, "gap_eV": {"r²SCAN+rVV10": 2.28, "HSE06": 3.21}}, "uniform_reversal": {"by the layered hexagonal structure": {"motion": "Each buckled layer flattens, and buckles the other way.", "barrier_meV_per_formula_unit": {"r²SCAN+rVV10": 143.7, "r²SCAN": 152.5, "PBEsol": 116.4, "LDA": 112.3, "HSE06": 143.1}, "polarisation_uC_per_cm2": {"r²SCAN+rVV10": 129.0, "r²SCAN": 128.9, "PBEsol": 127.8, "LDA": 129.6}, "steepest_slope_as_a_field_there_and_back_MV_per_cm": {"r²SCAN+rVV10": [21.8, 20.6], "r²SCAN": [22.8, 21.6], "PBEsol": [18.3, 17.2], "LDA": [18.2, 17.1]}, "reversed_state's_energy_meV_per_formula_unit": {"r²SCAN+rVV10": 5.8, "r²SCAN": 5.8, "PBEsol": 5.4, "LDA": 5.5}, "r²SCAN+rVV10": {"anions'_mean_travel_against_the_cations_A": 1.145, "effective_charge_of_an_anion_over_that_travel_e": -3.0, "images": {"charge_switched_uC_per_cm2": [0.0, 8.4, 19.7, 35.5, 57.4, 85.4, 132.6, 172.0, 200.6, 222.3, 238.1, 249.4, 258.0], "energy_meV_per_formula_unit": [0.0, 12.9, 44.8, 87.8, 127.8, 143.7, 131.7, 143.4, 127.3, 89.1, 48.3, 18.1, 5.8], "largest_force_left_eV_per_A": 0.08}}, "top": {"r²SCAN+rVV10": {"a_A": 3.289, "c_A": 4.319, "c_over_a": 1.313, "mean_u": 0.4636, "least_and_most_buckling_of_a_column_A": [0.12, 0.17], "volume_per_cation_site_A3": 20.23, "by_element": {"Al": {"coordination": 4.2, "bond_A": 1.923, "bader_charge_e": 2.52}, "Mg": {"coordination": 4.5, "bond_A": 2.05, "bader_charge_e": 1.7}, "Ti": {"coordination": 4.5, "bond_A": 1.965, "bader_charge_e": 2.07}, "N": {"coordination": 4.2, "bond_A": 1.934, "bader_charge_e": -2.41}}}, "gap_eV": {"r²SCAN+rVV10": 1.56, "HSE06": 2.48}}}}, "lowest_free_path_found": {"search": "PET-MAD relaxed 10 paths, towards 1 reversed state. The one that was kept, by its r²SCAN+rVV10 top, began as the route by the layered hexagonal structure, taken by single columns. It has 23 high summits in PET-MAD, of which r²SCAN+rVV10 refined 1.", "barrier_meV_per_formula_unit": {"r²SCAN+rVV10": 79.3, "r²SCAN": 76.0, "PBEsol": 76.5, "LDA": 79.6, "HSE06": 75.8}, "r²SCAN+rVV10": {"barrier_eV_per_cell": 3.81, "barrier_over_the_lowest_uniform_one": 0.55, "columns_at_the_top": {"under a fifth of the way": 7, "on their way": 1, "over four fifths of the way": 16}}, "top": {"r²SCAN+rVV10": {"a_A": 3.157, "c_A": 5.036, "c_over_a": 1.595, "mean_u": 0.5429, "least_and_most_buckling_of_a_column_A": [-0.65, 0.62], "volume_per_cation_site_A3": 21.74, "by_element": {"Al": {"coordination": 3.9, "bond_A": 1.887, "bader_charge_e": 2.5}, "Mg": {"coordination": 3.9, "bond_A": 2.039, "bader_charge_e": 1.7}, "Ti": {"coordination": 4.0, "bond_A": 1.92, "bader_charge_e": 2.05}, "N": {"coordination": 3.9, "bond_A": 1.898, "bader_charge_e": -2.4}}}, "gap_eV": {"r²SCAN+rVV10": 2.25, "HSE06": 3.2}}}, "changes": {"from": "AlN, stress-free", "the barrier to uniform reversal by the layered hexagonal structure, in meV per formula unit": {"r²SCAN+rVV10": -82.5, "r²SCAN": -82.3, "PBEsol": -78.1, "LDA": -81.8, "HSE06": -80.5, "methods_agree_on_the_sign": "yes"}, "the barrier on the lowest free path found, in meV per formula unit": {"r²SCAN+rVV10": -15.7, "r²SCAN": -15.4, "PBEsol": -16.0, "LDA": -16.4, "HSE06": -16.2, "methods_agree_on_the_sign": "yes"}, "the polarisation that reverses by the layered hexagonal structure, in μC/cm²": {"r²SCAN+rVV10": -6.0, "r²SCAN": -5.8, "PBEsol": -6.0, "LDA": -6.4, "methods_agree_on_the_sign": "yes"}}, "r²SCAN+rVV10_structure_at_the_top_by_the_layered_hexagonal_structure": {"cell_A": [[9.868, 0.0, 0.0], [0.0, 11.394, 0.0], [0.0, 0.0, 8.638]], "fractional_positions": {"Al": "0.0019 0.9996 0.9816; 0.1673 0.2463 0.9795; 0.0017 0.1650 0.2307; 0.1652 0.4120 0.2246; 0.9974 0.9987 0.4798; 0.1645 0.2485 0.4816; 0.9992 0.1659 0.7308; 0.1625 0.4120 0.7357; 0.0021 0.5006 0.9767; 0.1656 0.7536 0.9675; 0.0021 0.6678 0.2281; 0.1661 0.9201 0.2336; 0.9983 0.5009 0.4842; 0.1611 0.7528 0.4934; 0.9982 0.6667 0.7341; 0.1649 0.9210 0.7285; 0.3315 0.0004 0.9797; 0.4979 0.2493 0.9762; 0.3332 0.1669 0.2362; 0.4985 0.4114 0.2253; 0.5025 0.2471 0.4856; 0.3334 0.1639 0.7255; 0.3326 0.4987 0.9759; 0.4985 0.7521 0.9653; 0.5007 0.9222 0.2289; 0.5052 0.7534 0.4950; 0.5012 0.9214 0.7338; 0.8343 0.2490 0.9750; 0.6641 0.1649 0.2235; 0.6691 0.9992 0.4783; 0.8316 0.2477 0.4854; 0.6667 0.1643 0.7387; 0.8359 0.4162 0.7362; 0.6648 0.4990 0.9674; 0.8379 0.7513 0.9777; 0.8338 0.9207 0.2263; 0.6684 0.5006 0.4935; 0.8354 0.7522 0.4830; 0.6725 0.6694 0.7373; 0.8347 0.9184 0.7360", "Mg": "0.3340 0.9990 0.4791; 0.5014 0.4122 0.7337; 0.3325 0.6688 0.7325; 0.6673 0.9994 0.9805", "Ti": "0.3302 0.6689 0.2222; 0.3314 0.4973 0.4849; 0.8344 0.4146 0.2241; 0.6673 0.6681 0.2229", "N": "0.0003 0.0021 0.2124; 0.1651 0.2488 0.2107; 0.9976 0.1670 0.4616; 0.1591 0.4152 0.4565; 0.9982 0.0027 0.7115; 0.1632 0.2495 0.7131; 0.9993 0.1667 0.9625; 0.1660 0.4155 0.9662; 0.0026 0.5009 0.2101; 0.1642 0.7523 0.2058; 0.9996 0.6646 0.4587; 0.1551 0.9112 0.4605; 0.0000 0.4994 0.7143; 0.1550 0.7552 0.7178; 0.0004 0.6644 0.9656; 0.1650 0.9179 0.9632; 0.3318 0.0020 0.2082; 0.4985 0.2484 0.2105; 0.3321 0.1787 0.4636; 0.5059 0.4174 0.4542; 0.3319 0.9989 0.7193; 0.5019 0.2386 0.7129; 0.3317 0.1679 0.9599; 0.4978 0.4186 0.9724; 0.3302 0.4974 0.2155; 0.5005 0.7522 0.2061; 0.3336 0.6706 0.4574; 0.5105 0.9105 0.4583; 0.3218 0.4935 0.7057; 0.5126 0.7534 0.7176; 0.3324 0.6644 0.9700; 0.4905 0.9126 0.9644; 0.6685 0.0007 0.2190; 0.8356 0.2492 0.2105; 0.6691 0.1680 0.4566; 0.8328 0.4170 0.4596; 0.6705 0.0008 0.7071; 0.8336 0.2519 0.7141; 0.6680 0.1775 0.9665; 0.8356 0.4176 0.9653; 0.6645 0.4982 0.2063; 0.8364 0.7506 0.2120; 0.6683 0.6648 0.4579; 0.8350 0.9146 0.4591; 0.6783 0.5056 0.7180; 0.8353 0.7502 0.7126; 0.6693 0.6670 0.9668; 0.8450 0.9111 0.9642"}}, "run_times": ["one route's r²SCAN+rVV10 relaxations and elastic bands in our DFT code, with starts and steps from PET-MAD (96 atoms): 665 s on 8 vCPUs (AMD EPYC).", "a search for paths with PET-MAD, and its r²SCAN+rVV10 saddles in our DFT code, 2 runs (96 atoms): 2,692 to 5,078 s each on 16 vCPUs (AMD EPYC).", "r²SCAN+rVV10 single points in our DFT code, with a search for lower electronic states and Bader charges (96 atoms): 218 s on 16 vCPUs (AMD EPYC).", "the phases, bands and saddle relaxed again in r²SCAN, in our DFT code, with steps from PET-MAD (96 atoms): 423 s on 8 vCPUs (AMD EPYC).", "r²SCAN single points in our DFT code, with a search for lower electronic states (96 atoms): 173 s on 16 vCPUs (AMD EPYC).", "the phases, bands and saddle relaxed again in PBEsol, in our DFT code, with steps from PET-MAD (96 atoms): 462 s on 8 vCPUs (AMD EPYC).", "PBEsol single points in our DFT code, with a search for lower electronic states (96 atoms): 46 s on 16 vCPUs (AMD EPYC).", "the phases, bands and saddle relaxed again in LDA, in our DFT code, with steps from PET-MAD (96 atoms): 387 s on 8 vCPUs (AMD EPYC).", "LDA single points in our DFT code, with a search for lower electronic states (96 atoms): 39 s on 16 vCPUs (AMD EPYC).", "HSE06 single points in our DFT code, with a search for lower electronic states (96 atoms): 33 s on one H200.", "r²SCAN+rVV10 single points in our DFT code, with a search for lower electronic states and Berry phases (96 atoms): 622 s on 16 vCPUs (Intel Xeon).", "r²SCAN single points in our DFT code, with a search for lower electronic states and Berry phases (96 atoms): 278 s on 16 vCPUs (AMD EPYC).", "PBEsol single points in our DFT code, with a search for lower electronic states and Berry phases (96 atoms): 106 s on 16 vCPUs (AMD EPYC).", "LDA single points in our DFT code, with a search for lower electronic states and Berry phases (96 atoms): 64 s on 16 vCPUs (AMD EPYC)."]}